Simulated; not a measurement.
{"title": "Selective deposition: the packing of a layer of Si(nPr)(OMe)₃ [trimethoxy(propyl)silane] on amorphous Ta₂O₅ with 4.7 OH per nm²", "series": [{"series": "Selective deposition: a layer of Si(nPr)(OMe)₃ [trimethoxy(propyl)silane] on each surface", "what_changes": "the surface"}, {"series": "Selective deposition: a layer of each inhibitor on amorphous Ta₂O₅ with 4.7 OH per nm²", "what_changes": "the inhibitor"}], "layer": "a layer of SiC₅H₁₃O₂ from Si(nPr)(OMe)₃, held by Si–O bonds, in place of some of the face's H", "equation": "Si(nPr)(OMe)₃ + H* → SiC₅H₁₃O₂* + CH₄O", "notation": "A star marks what is bound to the surface.", "method": {"slab": "The slab was cut from a glass that the learned potential PET-MAD-S 1.6 quenched from the melt, and that r²SCAN+rVV10 relaxed to zero stress. Its lower part is held, and carries three split water molecules. That potential placed the water, and annealed the slab, and r²SCAN+rVV10 then chose among several forms. For this record DFT relaxed all but the 49 held atoms of the slab's 102 (Ta₂₄H₁₂O₆₆), in a periodic cell of 11.13 by 11.42 Å at 92° (1.27 nm²) that is 32.5 Å high.", "dft": "Plane-wave PAW DFT, with a cutoff of 540 eV (around which the plane waves fade out), the Γ point alone, Gaussian smearing of 0.01 eV and a dipole correction. Each gas is one molecule in a box, at the same cutoff. Structures were converged on r²SCAN+rVV10's own forces, nearly always to 0.04 eV/Å, and to 0.1 unless a doubt says otherwise, by our optimiser, in which a learned potential only chooses the next point. Each energy is then a single point with a search for lower electronic states, magnetic ones included. The values in HSE06-D3(BJ), optB88-vdW, rev-vdW-DF2 and ωB97M-V are such single points on r²SCAN+rVV10's structures, and not those methods' own minima or saddles.", "form": "Its form is the product of a first reaction on the clean face: exchange of its OMe with the face's O–H. Our rule on r²SCAN+rVV10's rates picked it as the likeliest to last, of the forms that were calculated.", "search": "Molecules were added one at a time, from 261 starts in all, which the potential PET-MAD (PET-MAD-S 1.6, learned from r²SCAN without spin), with D3(BJ) added, relaxed and ranked. In that search each took the lowest site that was left, and the earlier ones kept theirs, though DFT may have preferred other sites at each coverage. The best were also annealed from 450 K with a second learned potential. At each listed coverage DFT took a few steps from the best few of each search, and relaxed the lowest. A lower packing may exist."}, "known_errors": ["This method's transition states missed our check against measurements: r²SCAN+rVV10 put 18 of 19, mostly of small molecules on silicon and metals, lower against the gas than experiments do, and was off by 0.38 eV on average (76% of their mean size, or 3.7 decades in a rate at 250 °C), and rev-vdW-DF2 by 0.30 eV (59%). A second check judged r²SCAN+rVV10's mean errors by pass marks that we fixed beforehand. Its measurements are mostly of small molecules, and its desorptions mostly of weakly bound ones, near 200 K. The 55 free-energy barriers to desorption from metals were 22% off, mostly too high, which passes, but is no better than guessing one value for all (rev-vdW-DF2 was 30% off, mostly too low, and misses). Without Au and Ag r²SCAN+rVV10's error is 32%, which would miss. The 31 on bare oxides and graphite were 18% off, which passes (rev-vdW-DF2 was 29% off, and misses). The 20 prefactors of desorption were 1.5 decades off, mostly too high, which only just passes, but is no better than guessing one value for all. The 16 free-energy barriers to a first reaction on metals were 26% off, mostly too low, which misses (rev-vdW-DF2 was 26% off, mostly too low, and misses). The 14 free-energy barriers to a layer's decomposition on metals were 51% off, mostly too high, which misses, and is no better than guessing one value for all (rev-vdW-DF2 was 50% off, and misses). The worst was four times too high, in a perfect layer that left its fragments no free site, and 3 more layers gave no value. The 10 chances that a precursor reacts at a collision were 4.2 decades off, too high in 8, which misses, and is no better than guessing one value for all (rev-vdW-DF2 was 4.0 decades off, too high in 8, and misses). About half of those references are our estimates from the dose that saturates a face, whereas the calculation is for its best site. The 12 chances that H₂ or CH₄ reacts at a collision with a metal were 1.6 decades off, too high in 12, which passes (rev-vdW-DF2 was 1.0 decades off, too high in 10, and passes). The 43 full layers' densities were 27% off, which misses. On metals the outcome was right for 42 of 43 molecules that react on heating, and 18 of 27 that leave whole, which misses. Another 5 of its slowest cases hadn't ended. No rate was checked for a precursor of Mo, Ru or Hf, on a native oxide, or for any precursor on a layer.", "Of 30 random early layers that were searched again, twice as hard and from another seed, 28 (nine on conductors) were compared in r²SCAN+rVV10, as the other two had since been given another form. The full layer's count changed in 10 (36%), by one molecule in seven and by two in three, so its density is rough. At the same coverage the mean energy of adding moved by 0.05 eV on average (4% of its mean size), either way. The first molecule's moved by over 0.1 eV in five, and by 0.69 eV (32%) at most.", "This is one patch of 1.3 nm² of one glass, whose sites differ from each other and from other patches'.", "Every molecule takes one form, that of the first on the clean face, and counts only if it lies about as close to the face as that. Later reactions, such as further bonds to the face or cross-links, are left out, as are the barriers to adding each molecule. The cell holds a whole number of molecules, so the density comes in steps of 0.79 per nm². A real layer has disorder and gaps that so small a cell can't show.", "Energies are electronic ones, extrapolated to no smearing, with no zero-point, thermal or entropy terms and no spin–orbit coupling. They hold for this slab and coverage, and the slab's size wasn't varied for this case.", "These are calculated steps on ideal slabs, and no forecast of whether or where a film grows, even where the methods agree. A rule that we built on such steps called 22 of 50 published cases of selective deposition rightly (44%), where always saying “no selectivity” gets 25.", "The Ta₂O₅ slab isn't in its lowest form. The values here count from the slab as it was prepared, unless they say otherwise."], "coverages": {"about": "An energy of adding is the equation's, for each molecule that was added since the row before, and is negative where that is favourable. Heights are those of each molecule's top atom above the clean face's four highest heavy atoms. The hidden share and the widest opening (a circle's diameter) are of the molecules' van der Waals spheres, seen from straight above. The spacing is the mean distance to the nearest molecule's foot. Charges are Bader's, for each molecule's largest fragment. All but the energies are r²SCAN+rVV10's.", "in_order": [{"molecules": 0, "per_nm2": 0.0, "protons_on_the_face": {"O–H": 6}, "dipole_e_Å": 0.37, "levels_from_the_vacuum_eV": {"highest_filled": -6.64, "lowest_empty": -2.87}}, {"molecules": 1, "per_nm2": 0.8, "energy_of_adding_eV": {"r²SCAN+rVV10": -1.3, "rev-vdW-DF2": -1.21, "optB88-vdW": -1.46, "HSE06-D3(BJ)": -1.56, "ωB97M-V": -1.37}, "bonds_to_the_face": {"Si–O": {"for_each_molecule": 1.0, "mean_Å": 1.6}}, "hydrogen_bonds": {"the face's O–H to its O": {"for_each_molecule": 2.0, "mean_Å": 1.76}}, "heights_Å": [3.0], "spacing_Å": 11.1, "hidden_share": 0.36, "widest_opening_Å": 7.2, "charge_e": 0.88, "protons_on_the_face": {"O–H": 5}, "dipole_e_Å": 0.51, "levels_from_the_vacuum_eV": {"highest_filled": -6.43, "lowest_empty": -2.67}}, {"molecules": 2, "per_nm2": 1.6, "is": "the full layer", "bonds_to_the_face": {"Si–O": {"for_each_molecule": 1.0, "mean_Å": 1.62}}, "hydrogen_bonds": {"the face's O–H to its O": {"for_each_molecule": 1.5, "mean_Å": 1.76}}, "heights_Å": [2.0, 5.3], "spacing_Å": 5.1, "hidden_share": 0.65, "widest_opening_Å": 4.7, "charge_e": 0.87, "protons_on_the_face": {"O–H": 4}, "dipole_e_Å": 0.31, "levels_from_the_vacuum_eV": {"highest_filled": -6.67, "lowest_empty": -2.96}}, {"molecules": 3, "per_nm2": 2.4, "is": "one more than the full layer", "bonds_to_the_face": {"Si–O": {"for_each_molecule": 1.0, "mean_Å": 1.62}}, "hydrogen_bonds": {"the face's O–H to its O": {"for_each_molecule": 1.0, "mean_Å": 1.73}}, "heights_Å": [2.0, 5.0, 5.2], "spacing_Å": 4.6, "hidden_share": 0.94, "widest_opening_Å": 1.3, "charge_e": 0.87, "protons_on_the_face": {"O–H": 3}, "dipole_e_Å": 0.35, "levels_from_the_vacuum_eV": {"highest_filled": -6.55, "lowest_empty": -2.9}}]}, "full_layer": {"criterion": "By our own criterion the layer is full once further molecules would each gain over 0.5 eV less than the first, on average. That is the least limit that we use.", "molecules": 2, "per_nm2": 1.6, "count_by_each_method_among_the_listed_coverages": {"r²SCAN+rVV10": 2, "rev-vdW-DF2": 2, "optB88-vdW": 2, "HSE06-D3(BJ)": 2, "ωB97M-V": 2}}, "values": [{"quantity": "the energy of adding the first molecule", "eV": {"r²SCAN+rVV10": -1.3, "rev-vdW-DF2": -1.21, "optB88-vdW": -1.46, "HSE06-D3(BJ)": -1.56, "ωB97M-V": -1.37}, "agreement": "The slab's 5 methods with dispersion agree on the sign, and span 0.35 eV, or 27% of r²SCAN+rVV10's value."}, {"quantity": "the mean energy of adding a molecule, up to the full layer", "eV": {"r²SCAN+rVV10": -1.16, "rev-vdW-DF2": -1.04, "optB88-vdW": -1.3, "HSE06-D3(BJ)": -1.36, "ωB97M-V": -1.23}, "agreement": "The slab's 5 methods with dispersion agree on the sign, and span 0.32 eV, or 28% of r²SCAN+rVV10's value."}], "structure": {"about": "The full layer as r²SCAN+rVV10 relaxed it, in Å, without the hydrogens on carbon. The vacuum lies along +z.", "cell_in_the_plane": [[11.13, 0.0], [-0.44, 11.41]], "molecules": ["Si 1.54 4.10 17.08; C 0.82 -0.09 16.89; C 1.60 1.21 17.09; C 0.76 2.44 16.75; C 4.05 3.54 17.83; O 2.74 3.97 18.19; C 0.47 6.36 18.11; O 0.31 4.97 17.79", "Si 4.53 8.19 18.44; C 4.03 5.45 21.64; C 4.74 6.46 20.74; C 3.87 6.86 19.54; C 6.96 6.98 18.07; O 6.15 8.16 18.17; C 3.19 10.43 19.06; O 4.40 9.68 19.16"], "atoms_of_the_face_that_they_are_bonded_to": "O 2.11 4.92 15.81; O 3.73 8.22 17.03"}, "run_times": ["search for a layer's packing with the learned potential PET-MAD and D3(BJ), 4 runs (123 to 186 atoms): 336 to 550 s each on 32 vCPUs (AMD EPYC, Intel Xeon).", "r²SCAN+rVV10 relaxation, with the learned potential PET-MAD choosing the steps, 3 runs (102 to 122 atoms): 29 to 145 s each on 16 vCPUs (AMD EPYC, Intel Xeon).", "r²SCAN+rVV10 single point, with a search for lower electronic states, 6 runs (102 to 162 atoms): 91 to 170 s each on 16 vCPUs (AMD EPYC).", "anneals by molecular dynamics, and relaxations with a learned potential, and not DFT, 3 runs (122 to 162 atoms): 131 to 146 s each on one shared H100.", "r²SCAN+rVV10 start of a relaxation, with the learned potential PET-MAD choosing the steps, 15 runs (122 to 162 atoms): 50 to 175 s each on 16 vCPUs (AMD EPYC, Intel Xeon).", "r²SCAN+rVV10 relaxation of a molecule in the DFT code, with the learned potential PET-MAD choosing the steps, 2 runs (6 to 26 atoms): 23 to 137 s each on 8 vCPUs (AMD EPYC, Intel Xeon).", "r²SCAN+rVV10 single point of a molecule in the DFT code, with a search for lower electronic states, 2 runs (6 to 26 atoms): 19 to 79 s each on 8 vCPUs (AMD EPYC).", "search for a layer's weakest molecule with the learned potential PET-MAD and D3(BJ) (144 atoms): 48 s on 16 vCPUs (Intel Xeon).", "rev-vdW-DF2 single point, with a search for lower electronic states, 5 runs (102 to 162 atoms): 56 to 77 s each on 16 vCPUs (AMD EPYC).", "optB88-vdW single point, with a search for lower electronic states, 5 runs (102 to 162 atoms): 58 to 78 s each on 16 vCPUs (AMD EPYC).", "HSE06-D3(BJ) single point, with a search for lower electronic states (102 atoms): 16 s on one H200.", "ωB97M-V single point, with a search for lower electronic states, 5 runs (102 to 162 atoms): 50 to 60 s each on one H100.", "HSE06-D3(BJ) single point, with a search for lower electronic states, 4 runs (122 to 162 atoms): 21 to 23 s each on one H100.", "rev-vdW-DF2 single point of a molecule in the DFT code, with a search for lower electronic states, 2 runs (6 to 26 atoms): 26 to 47 s each on 8 vCPUs (AMD EPYC, Intel Xeon).", "optB88-vdW single point of a molecule in the DFT code, with a search for lower electronic states, 2 runs (6 to 26 atoms): 26 to 48 s each on 8 vCPUs (Intel Xeon).", "HSE06-D3(BJ) single point of a molecule in the DFT code, with a search for lower electronic states (26 atoms): 10 s on one H200.", "ωB97M-V single point of a molecule in the DFT code, with a search for lower electronic states (26 atoms): 22 s on one H100.", "HSE06-D3(BJ) single point of a molecule in the DFT code, with a search for lower electronic states (6 atoms): 30 s on 8 vCPUs (Intel Xeon).", "ωB97M-V single point of a molecule in the DFT code, with a search for lower electronic states (6 atoms): 62 s on 8 vCPUs (Intel Xeon)."]}